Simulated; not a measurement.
{"formula": "CoRh5S8", "space_group": "F-43m", "property": "band gap and magnetic moments under pressure", "method": {"name": "r²SCAN, from cells of slightly less and more volume with the shape and atoms relaxed, at 0 K", "program": "dft", "known_error": "In our tests of r²SCAN on nine mostly stiff crystals without moments, the gap's dE/d ln V was on average 1.0 eV from the measured one and its dE/dP 7 meV per GPa, though a soft crystal's error per GPa can be many times that, and those tests say nothing of a magnet's slopes."}, "notes": ["The remaining notes are on the crystal's structure and ground state.", "r²SCAN's large moments can open a gap in a chalcogenide or pnictide of Fe, Co or Ni that is really a metal, as FeSe is, though a real gap may also be over twice as wide.", "r²SCAN can choose the wrong magnetic order, or give one to a crystal that really has none."], "caution": "Some of these results are doubtful; see the notes after them.", "structure": {"cell": {"a": 9.83}, "sites": [["Co", "4a", 0, 0, 0], ["Rh", "4c", 0.25, 0.25, 0.25], ["Rh", "16e", 0.625, 0.625, 0.625], ["S", "16e", 0.3854, 0.3854, 0.3854], ["S", "16e", 0.8671, 0.8671, 0.8671]], "relaxed_in": "r²SCAN", "starting_structure": "a calculated one from the Alexandria database"}, "values": {"gap_slope_with_pressure_meV_per_GPa": -29.9, "gap_slope_with_log_volume_eV": 3.28, "least_direct_gap_slope_with_log_volume_eV": null, "log_moment_slope_with_log_volume": 2.1, "hydrostatic_bulk_modulus_GPa": 110}, "ground_state": {"method": "r²SCAN", "program": "dft", "energy_above_hull_meV_per_atom": 48, "band_gap_eV": 0.09, "magnetic_order": "ferrimagnetic"}, "notes_on_the_results": {"notes": ["With 1% less and more volume (steps of 0.01 in ln V), and the shape and atoms relaxed, in the same magnetic order, the pressure changes by +1.12 and −1.08 GPa, which is a bulk modulus of 110 GPa.", "The r²SCAN gap changes by −33 meV when squeezed and by +32 meV when stretched, so dE/d ln V is 3.28 eV and dE/dP is −29.9 meV per GPa.", "The least direct gap changes by −34 meV when squeezed and by +25 meV when stretched. Those make no single slope. The squeezed side alone gives a dE/d ln V of 3.42 eV and the stretched side 2.51, and neither counts as a result.", "The integral of the spin density's size, which is 0.31 μB per atom, changes by −2.23% when squeezed and by +1.98% when stretched, so d ln m/d ln V is 2.10.", "The remaining notes are on the crystal's structure and ground state.", "The ground state leaves out spin–orbit coupling, which is strong on Rh, and can change or remove the moments, and with them the order and any gap."]}, "run_times": {"this_property": ["r²SCAN relaxation in a fixed cell, 3 runs (14 atoms, 6×6×6 k-mesh, spin-polarised): from 18 s (4 steps) to 23 s (3 steps) on 16 vCPUs, summing to 62 s.", "r²SCAN single point with band energies, 2 runs (14 atoms, 6×6×6 k-mesh, bands at 31 k-points, spin-polarised): 11 to 22 s each on 16 vCPUs.", "Together these used 25 vCPU-minutes."]}}